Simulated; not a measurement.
{"step": "SiH3OC(CH3)(CHC(CH3)(O))* → acac* + SiH3*", "abbreviations": {"acac": "acetylacetonate, C5H7O2"}, "face": "PtSi(011)", "about": "Part of a network of reactions for the thermal atomic layer deposition of PtSi on itself. The slab was cut from the crystal at rev-vdW-DF2's lattice (a = 5.657, b = 3.626, c = 5.967 Å), and is 8.2 Å thick, with its lowest 50% of atoms held and Si outermost. In rev-vdW-DF2 it had the lowest surface energy of 37 endings of 9 low-index faces that aren't polar, each in its smallest cell, at chemical potentials midway between those of the film's equilibria with its two neighbouring solids. In rev-vdW-DF2's tests of this slab with Cl, CO and an adatom, a finer k-mesh than the energies' moved an energy of adsorption by up to 0.02 eV (1.4%), and more held layers by 0.11 eV (9.7%), where the percentages are of those energies' mean size.", "method": "Plane-wave PAW DFT in our DFT code. rev-vdW-DF2 made the structures and vibrations, from starts that learned potentials proposed, and r²SCAN+rVV10, optB88-vdW and RPBE are single points on those structures. optB88-vdW is close kin to rev-vdW-DF2, so their agreement shows little, and RPBE has no dispersion, so it binds large fragments too weakly. A star marks what is adsorbed. Each fragment is alone in its cell on a clean face, where a film that grows is crowded and rough. Energies are electronic, with no zero-point energy unless they say so. The slab is Pt48Si48, with its lowest 48 atoms held, in a cell of 1.58 nm² by 25 Å, with a dipole correction. Its k-mesh is 2×2 shifted for structures and 2×2 shifted for energies, which are extrapolated from a Gaussian smearing of 0.2 eV. Each energy had a search for lower electronic states. rev-vdW-DF2's also tested for a magnet, and the other methods have spin only where it found one. Wavenumbers are with the slab held still, so by the reduced mass the stretch of a bond to one of its atoms is too low, by up to about half where that atom is much the lighter. Reactants and products are each at their lowest found, and apart, from runs that aren't among those timed here. For a metal complex that any cycle doses, a whole silane, H2, O2, O3 and N2O, that is only among the forms in which it lands from the gas. Free molecules and solids were relaxed in rev-vdW-DF2 too, in cells and meshes of their own, and each method has one cutoff for them and the slab. Atoms count as bonded within 1.22 times the sum of their covalent radii plus 0.1 Å, and hollows of different stacking aren't told apart.", "search": "The learned potential PET-MAD began 18 scans and 40 guesses with the bonds half made, and refined the lowest, which it also tried at 24 other places. Another learned potential climbed from 32 copies of the lowest tops. DFT tried 4 of the lowest paths, and a lower one may exist. Moves between sites and conformers are taken to be faster than the step. One calculator jumped between all these structures, which is the likely cause of any warning on its trajectory's energy.", "known_errors": ["Against 15 barriers of small molecules on Ru, Rh, Ir and NiAl, derived from measurements (three are those of functionals that match molecular beams, one of them RPBE), the mean absolute error was 0.41 eV (46% of the mean size) in rev-vdW-DF2, 0.50 (55%) in r²SCAN+rVV10, 0.35 (39%) in optB88-vdW and 0.16 (18%) in RPBE. On average rev-vdW-DF2 put the 7 from the gas 0.56 eV (77%) too low, the 5 splittings on the surface 0.29 eV (31%) too low and the 3 recombinations 0.28 eV (22%) too high. In rev-vdW-DF2, 29 differences between them of over 0.2 eV (0.87 on average) were 58% off, and 86% had the right sign. So rev-vdW-DF2 missed our pass mark (0.2 eV and 25%, with differences under 50% off and 85% right in sign). RPBE met it. Trends between faces are barely tested. No measured case had a halogen, a precursor or a large ligand, or was on Mo or a silicide.", "A random 162 steps were searched again on PET-MAD alone, about three times as hard and from another seed. In rev-vdW-DF2 its top was over 0.1 eV lower (about 14% of a typical barrier) in 24, and that much higher in 11. Only 10 of the lower ones were converged saddles that lead to the products, and those were at most 0.5 eV lower.", "As a test of the program alone, VASP made r²SCAN+rVV10 single points on the same structures for 1099 steps of smaller fragments without spin. Its barriers differed from our DFT code's by a mean 0.004 eV (0.6% of their mean size), and by at most 0.03."], "outcome": "The top is a saddle that was converged on DFT's forces, with a negative curvature along its mode. DFT relaxations from its two sides gave the structures before and after it. Those could stop at 0.05 eV/Å, so either may be a shelf and no true minimum. The saddle's mode hardly changes the reacting O–Si distance, so it's mainly another motion, such as a turn, a slide or an approach to the slab.", "top_above_the_reactants_eV": {"rev-vdW-DF2": 1.14, "r²SCAN+rVV10": 1.28, "optB88-vdW": 1.14, "RPBE": 0.93, "range": "0.35 eV, 31% of their mean size (0.14 eV without RPBE)"}, "top_above_the_free_molecule_eV": {"rev-vdW-DF2": -1.38, "r²SCAN+rVV10": -1.66, "optB88-vdW": -1.49, "RPBE": -0.14, "range": "1.52 eV, 130% of their mean size (0.28 eV without RPBE)", "signs": "agree"}, "reaction_energy_eV": {"rev-vdW-DF2": -0.15, "r²SCAN+rVV10": -0.25, "optB88-vdW": -0.1, "RPBE": -0.5, "range": "0.40 eV, 160% of their mean size (0.15 eV without RPBE)", "signs": "agree"}, "rates": {"about": "By transition-state theory, at kT/h over the highest in free energy of the top and the two sides, with no tunnelling, diffusion or count of equivalent paths. Where two fragments meet, a constant is per site, and is to be multiplied by both coverages. The adsorbate's atoms vibrate harmonically on a rigid slab, with imaginary modes and those under 50 cm⁻¹ raised to that, which understates the entropy of what is loosely bound.", "°C": [200, 300, 400], "forward": {"rev-vdW-DF2_zero_point_change_to_the_top_eV": -0.01, "rev-vdW-DF2_prefactor_over_the_top_at_300_°C_per_s": "1.0e+13", "log10_rate_constant_per_s": {"rev-vdW-DF2": [1.0, 3.1, 4.6], "r²SCAN+rVV10": [-0.5, 1.9, 3.6], "optB88-vdW": [1.0, 3.1, 4.6], "RPBE": [3.3, 5.0, 6.2], "range": [3.8, 3.1, 2.6], "range_without_RPBE": [1.5, 1.2, 1.0]}}, "backward": {"rev-vdW-DF2_zero_point_change_to_the_top_eV": 0.05, "rev-vdW-DF2_prefactor_over_the_top_at_300_°C_per_s": "4.5e+11", "log10_rate_constant_per_s": {"rev-vdW-DF2": [-2.7, -0.2, 1.5], "r²SCAN+rVV10": [-5.2, -2.3, -0.3], "optB88-vdW": [-2.2, 0.2, 1.9], "RPBE": [-4.1, -1.4, 0.5], "range": [3.0, 2.5, 2.2], "range_without_RPBE": [3.0, 2.5, 2.2]}}, "from_the_gas": {"about": "Of an ideal gas that is trapped at every collision, and then either leaves or takes this step, on 15 sites a nm².", "collisions_per_site_and_s_at_10_Pa": [7100.0, 6400.0, 5900.0], "log10_chance_per_collision": {"rev-vdW-DF2": [0.0, 0.0, 0.0], "r²SCAN+rVV10": [0.0, 0.0, 0.0], "optB88-vdW": [0.0, 0.0, 0.0], "RPBE": [-4.9, -5.0, -5.1], "range": [4.9, 5.0, 5.1], "range_without_RPBE": [0.0, 0.0, 0.0]}}}, "in_rev-vdW-DF2": {"apart": {"SiH3OC(CH3)(CHC(CH3)(O))*": "O to 1 Si; C to 1 Si", "acac*": "O to 1 Si (×2)", "SiH3*": "Si to 1 Si"}, "along_the_path": {"before": {"eV_against_the_top_on_the_structures_mesh": -0.21, "parting_O14–Si15_Å": 1.7, "bonded": "O to 1 Si"}, "top": {"eV_against_the_top_on_the_structures_mesh": 0.0, "parting_O14–Si15_Å": 1.74, "bonded": "O to 1 Si"}, "after": {"eV_against_the_top_on_the_structures_mesh": -0.36, "parting_O14–Si15_Å": 3.67, "bonded": "O to 1 Si; Si to 1 Si"}}, "at_the_top": {"bonds_to_the_slab_Å": {"O6–Si(s)": [1.72]}, "own_bonds_Å": {"C1–C5": 1.48, "C5–O6": 1.33, "C5–C7": 1.39, "C7–C9": 1.4, "C9–C10": 1.49, "C9–O14": 1.33, "O14–Si15": 1.74, "Si15–H16": 1.49, "Si15–H17": 1.48, "Si15–H18": 1.48}, "bader_charge_e": -0.3, "bader_charges_e": {"C1": 0.01, "C5": 0.64, "O6": -1.36, "C7": 0.0, "C9": 0.62, "C10": 0.0, "O14": -1.33, "Si15": 2.73}, "work_function_eV": {"clean": 5.07, "with_it": 4.22}, "largest_move_of_a_slab_atom_Å": 0.12, "wavenumbers_cm-1": "43i 30 56 64 82 111 134 143 166 182 203 232 240 317 361 448 481 512 568 575 643 707 765 787 822 850 867 911 958 987 988 997 1001 1154 1283 1304 1331 1341 1366 1395 1401 1418 1452 1532 2159 2194 2218 2861 2869 2961 2992 3052 3064 3096", "structure_Å": "C1 0.00 0.00 2.67; H2 0.17 1.09 2.74; H3 -0.59 -0.35 3.53; H4 -0.58 -0.15 1.73; C5 1.30 -0.70 2.57; O6 2.12 -0.32 1.60; C7 1.68 -1.76 3.40; H8 0.92 -2.19 4.05; C9 2.92 -2.40 3.35; C10 4.17 -1.83 2.77; H11 5.03 -2.20 3.34; H12 4.31 -2.18 1.72; H13 4.15 -0.74 2.74; O14 2.99 -3.61 3.90; Si15 3.46 -4.92 2.86; H16 4.87 -4.66 2.48; H17 3.31 -6.13 3.71; H18 2.45 -4.82 1.78; Si(s) 1.97 -0.38 -0.11"}}, "notes": ["SiH3OC(CH3)(CHC(CH3)(O))* is taken as it lands from the gas, with no full bond from its Si to the slab. A form with one may be much lower, and may be the one in which it lands on another face."], "run_times": ["a search for a fragment's poses with the learned potential PET-MAD (114 atoms): 1,141 s on 16 vCPUs (Intel Xeon).", "a search for a step's saddles with the learned potential PET-MAD (114 atoms): 2,639 s on 16 vCPUs (Intel Xeon).", "rev-vdW-DF2 search for a saddle and its ends in our DFT code, with the learned potential PET-MAD choosing the steps, 2 runs (114 atoms): 934 to 5,693 s each on 16 vCPUs (AMD EPYC, Intel Xeon).", "rev-vdW-DF2 relaxation of a slab in our DFT code (96 atoms): 43 s on 16 vCPUs (AMD EPYC).", "rev-vdW-DF2 single point on a slab in our DFT code, with a search for lower electronic states, 3 runs (96 to 114 atoms): 25 to 1,500 s each on 16 vCPUs (AMD EPYC, Intel Xeon).", "r²SCAN+rVV10 single point on a slab in our DFT code, with a search for lower electronic states, 2 runs (96 to 114 atoms): 137 to 550 s each on 16 vCPUs (AMD EPYC, Intel Xeon).", "optB88-vdW single point on a slab in our DFT code, with a search for lower electronic states, 2 runs (96 to 114 atoms): 42 to 52 s each on 16 vCPUs (AMD EPYC).", "RPBE single point on a slab in our DFT code, with a search for lower electronic states, 2 runs (96 to 114 atoms): 25 to 75 s each on 16 vCPUs (AMD EPYC, Intel Xeon).", "searches for saddles and their ends with a learned potential, and not DFT (114 atoms): 11 s on one shared H100.", "rev-vdW-DF2 force constants of an adsorbate by finite differences in our DFT code, 3 runs (114 atoms): 751 to 1,211 s each on 16 vCPUs (AMD EPYC, Intel Xeon)."]}